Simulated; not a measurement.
{"formula": "Ca4MgIr", "space_group": "C2/c", "property": "electric field gradients and quadrupole couplings", "method": {"name": "r²SCAN", "program": "dft", "known_error": "These runs use's own PAW data, which differ from the ground state's."}, "notes": ["The gradients are for atoms at rest. Vzz is the tensor's principal value of largest size. A coupling is the size of eQVzz/h, for the isotope's tabulated quadrupole moment Q (Stone, IAEA, INDC(NDS)-0833, 2021). A site's number counts its element's sites in the structure's order.", "Spin–orbit coupling is left out, which can move the gradients at and beside Ir. In our tests it moved some heavy elements' by next to nothing, and Bi's in Bi₂Se₃ by over half."], "caution": "Some of these results are doubtful; see the notes after them.", "values": {"sites": {"Ca1": {"Vzz_1e21_V_per_m2": -2.44, "asymmetry": 0.22, "isotope": "43Ca", "quadrupole_coupling_size_MHz": 2.4, "highest_NQR_line_MHz": 0.512}, "Ca2": {"Vzz_1e21_V_per_m2": 1.95, "asymmetry": 0.82, "isotope": "43Ca", "quadrupole_coupling_size_MHz": 1.92, "highest_NQR_line_MHz": 0.382}, "Mg": {"Vzz_1e21_V_per_m2": -0.52, "asymmetry": 0.5, "isotope": "25Mg", "quadrupole_coupling_size_MHz": 2.5, "highest_NQR_line_MHz": 0.718}, "Ir": {"Vzz_1e21_V_per_m2": -32.9, "asymmetry": 0.25, "Vzz_axis": "along c (towards a neighbouring Ir)", "isotope": "191Ir", "quadrupole_coupling_size_MHz": 650, "highest_NQR_line_MHz": 328}}}, "structure": {"cell": {"a": 9.27, "b": 13.665, "c": 6.292, "beta": 109.67}, "sites": [["Ca", "8f", 0.1052, 0.1636, 0.0555], ["Ca", "8f", 0.2302, 0.4237, 0.3677], ["Mg", "4e", 0, 0.625, 0.25], ["Ir", "4e", 0, 0.0004, 0.25]], "relaxed_in": "r²SCAN", "starting_structure": "a calculated one from the Alexandria database"}, "ground_state": {"method": "r²SCAN", "program": "dft", "energy_above_hull_meV_per_atom": 37, "magnetic_order": "none"}, "notes_on_the_results": {"notes": ["By Löwdin's projections in the DFT code, Ir's d orbitals hold 8.34 electrons, and dxy + dx²−y² − (dxz + dyz)/2 − dz² is +0.12, with z along the axis of Vzz. These counts move charge from anions to cations, so they compare only between sites with like neighbours, and to about 0.03 electron. A positive imbalance makes Vzz more positive, but uneven p orbitals, which aren't counted, often outweigh it.", "The gradient at Ir is less sure than the known error says.", "At Ca1, Ca2 and Mg, a coarser mesh of k-points may change the gradient by up to a quarter, or by 0.04 × 10²¹ V/m² where it is small.", "Where the asymmetry is near 1, Vzz's sign and axis say little."]}, "run_times": {"this_property": ["r²SCAN single point with electric field gradients (12 atoms, 588 k-points): 2.0 min on 4 vCPUs (Intel Xeon).", "r²SCAN single point with electric field gradients on a coarser k-mesh as a check (12 atoms, 288 k-points): 77 s on 4 vCPUs (Intel Xeon).", "r²SCAN single point (12 atoms, 288 k-points): 20 s on 16 vCPUs (AMD EPYC).", "Together these used 18 vCPU-minutes."]}}